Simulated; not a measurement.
{"formula": "YMg2Al", "space_group": "F-43m", "property": "orbital make-up of the electronic states", "method": {"name": "r²SCAN, with Löwdin's projections of the states", "program": "our DFT code", "known_error": "In our tests on 61 crystals, our DFT code and VASP agreed within 0.05 eV on a centre and 1 point on a share nine times in ten, but another choice of orbitals often changes a share by 10 to 60% of itself, and typically moves a centre by 0.1 eV, or by 0.3 for an early metal's d and 0.7 for a metal's p."}, "notes": ["Our DFT code projects the states on free atoms' orbitals, made orthogonal by Löwdin's method, and our own script averages over energy, so counts and shares are approximate.", "A shell's centre is the mean energy of the middle 80% of its filled states, over all its element's atoms, and its marks are the means around their 10% and 90% points. Its count includes its share of the bonds, so a formally empty shell has one too.", "Energies are from the Fermi level, and states are counted down to −17 eV. A shell may have gaps between its marks, so its centre is a mean and needn't be a level. Weight in a distant band can pull a mark far out, and the centre too.", "Densities of states are of both spins, and are converged to about 5%, except beside narrow peaks and in dips. Those at the Fermi level are averaged over about 0.1 eV, so beside a steep edge they take in its tail.", "The rest of the states lies in shells that aren't named, such as most elements' outer s, or in no orbital, as between the atoms. Most metals' empty p shells aren't projected on, so their neighbours' counts and shares take in part of that weight.", "The d shell of Y is wide enough to take in part of the neighbours' states, so its weight in the filled states and at the Fermi level can be too high."], "caution": "The crystal's structure or ground state is in some doubt; see the notes after the results.", "values": {"filled_shells": {"Y 4d": {"electrons_per_atom": 2.8, "centre_eV": -2.12, "lower_mark_eV": -4.5, "upper_mark_eV": -0.5}, "Al 3p": {"electrons_per_atom": 3.0, "centre_eV": -2.55, "lower_mark_eV": -4.6, "upper_mark_eV": -1.0}}, "states_at_the_fermi_level_per_eV_per_atom": 0.25, "mean_states_per_eV_per_atom_in_ranges_from_the_fermi_level": {"−1.5 to 0 eV": 0.31, "−0.3 to 0 eV": 0.18, "0 to 0.3 eV": 0.36, "0 to 1.5 eV": 0.69}, "shares_at_the_fermi_level_percent": {"Y 4d": 51, "Al 3p": 13, "the rest": 36}, "states_at_the_fermi_level_per_eV_per_atom_of_its_element": {"Y 4d": 0.51, "Al 3p": 0.13}}, "structure": {"cell": {"a": 7.091}, "sites": [["Y", "4a", 0, 0, 0], ["Mg", "4b", 0.5, 0.5, 0.5], ["Mg", "4c", 0.25, 0.25, 0.25], ["Al", "4d", 0.75, 0.75, 0.75]], "relaxed_in": "r²SCAN", "starting_structure": "a calculated one from the Open Quantum Materials Database"}, "ground_state": {"method": "r²SCAN", "program": "our DFT code", "energy_above_hull_meV_per_atom": 92, "magnetic_order": "none"}, "notes_on_the_results": {"notes": ["Within 1.5 eV of the Fermi level the density of states, per eV and atom and averaged over about 0.1 eV, is highest (1.09) at +1.25 eV. Within 1.5 eV of the Fermi level it is lowest (0.17) at −0.20 eV.", "The remaining notes are on the crystal's structure and ground state.", "Another structure of this formula, one from Alexandria in space group Pmmm, lies 41 meV per atom below the crystal."]}, "run_times": {"this_property": ["Our DFT code, r²SCAN single point with density of states (4 atoms, 9×9×9 k-mesh, 16×16×16 k-mesh for the density of states): 15 s on 4 vCPUs (Intel Xeon)."]}}